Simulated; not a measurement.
{"formula": "Na3CuF6", "space_group": "P2_1/c", "property": "band gap", "method": {"name": "HSE06, without phonons or spin–orbit coupling", "program": "dft", "known_error": "In our tests on 44 magnetic insulators of 3d metals, HSE06 missed the measured gap, mostly an edge of absorption, by 0.7 eV on average, and was usually too wide."}, "notes": ["The least direct gap is taken within one spin.", "Excitations within a partly filled d shell can absorb light far below this gap.", "Coordinates of k are in the reciprocal axes of the conventional cell.", "The remaining notes are on the crystal's structure and ground state.", "r²SCAN can choose the wrong magnetic order, or give one to a crystal that really has none."], "caution": "The crystal's structure or ground state is in some doubt; see the notes after the results.", "structure": {"cell": {"a": 5.402, "b": 5.675, "c": 9.448, "beta": 124.46}, "sites": [["Na", "2a", 0, 0, 0], ["Na", "4e", 0.2251, 0.0639, 0.7453], ["Cu", "2d", 0.5, 0, 0.5], ["F", "4e", 0.1631, 0.1779, 0.4471], ["F", "4e", 0.2611, 0.7234, 0.4288], ["F", "4e", 0.3925, 0.0534, 0.2741]], "relaxed_in": "r²SCAN", "starting_structure": "a calculated one from the Materials Project"}, "values": {"band_gap_eV": 4.26, "gap_type": "between opposite spins", "valence_top_at": "Γ", "conduction_bottom_at": "zone-boundary point k = (0.5, 0.5, −0.5)", "least_direct_gap_eV": 4.45, "least_direct_gap_at": "Γ"}, "ground_state": {"method": "r²SCAN", "program": "dft", "energy_above_hull_meV_per_atom": 0, "band_gap_eV": 2.22, "magnetic_order": "ferromagnetic", "kind_of_order_is_decided_in_this_method": false}, "notes_on_the_results": {"notes": ["The valence top is in the majority spin, and the conduction bottom in the other.", "The remaining notes are on the crystal's structure and ground state.", "The magnetic order is undecided, since the lowest states are too close to rank with confidence.", "The gap depends on the order: in r²SCAN and on the same k-points, another state, with opposed spins and no net moment, has a gap that is 0.07 eV wider."]}, "run_times": {"this_property": ["HSE06 single point with band energies (20 atoms, 36 k-points, bands at 7 k-points, spin-polarised): 81 s on 16 vCPUs (Intel Xeon)."]}}